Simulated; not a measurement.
{"formula": "Y8PtCu2", "space_group": "C2/m", "property": "plasma frequency and Fermi velocity", "method": {"name": "r²SCAN", "program": "The DFT code and BoltzTraP2 26.3.1", "known_error": "In our tests on 28 metals, its plasma frequencies missed the measured ones by 13% in the median and were mostly too high, most of all in the magnets Fe and FeSn, at 1.7 and 2.6 times the measured."}, "notes": ["BoltzTraP2 interpolated the bands from 1504 irreducible k-points. The sums over the Fermi surface are at 300 K, without spin–orbit coupling. The plasma frequency is Drude's, unscreened. All electrons are taken to have one mean free path λ, which isn't calculated. Correlations that make electrons heavier are left out.", "These are the figures of the magnetic order that is given, and can change much with that order."], "caution": "The crystal's structure or ground state is in some doubt; see the notes after the results.", "structure": {"cell": {"a": 17.489, "b": 5.111, "c": 6.691, "beta": 105.69}, "sites": [["Y", "4i", 0.0893, 0, 0.4411], ["Y", "4i", 0.1686, 0, 0.9787], ["Y", "4i", 0.2986, 0, 0.6649], ["Y", "4i", 0.4645, 0, 0.2087], ["Pt", "2a", 0, 0, 0], ["Cu", "4i", 0.3137, 0, 0.2691]], "relaxed_in": "r²SCAN", "starting_structure": "a calculated one from the Alexandria database"}, "values": {"plasma_frequency_eV": 2.01, "rms_fermi_velocity_1e5_m_per_s": 2.3, "resistivity_times_mean_free_path_1e-16_ohm_m2": 30.2, "lowest_plasma_frequency_eV": 1.83, "highest_plasma_frequency_eV": 2.31, "resistivity_times_mean_free_path_along_best_axis_1e-16_ohm_m2": 24.3, "resistivity_times_mean_free_path_along_worst_axis_1e-16_ohm_m2": 37.6, "spin_polarisation_of_current_percent": 23}, "ground_state": {"method": "r²SCAN", "program": "dft", "energy_above_hull_meV_per_atom": 48, "magnetic_order": "ferromagnetic", "kind_of_order_is_decided_in_this_method": false}, "notes_on_the_results": {"notes": ["The plasma frequency is 2.31 eV at 2° from the normal to the bc plane, 1.85 along b and 1.83 at 2° from c, with a root mean square of 2.01.", "The resistivity times λ is 24.3 × 10⁻¹⁶ Ω m² at 2° from the normal to the bc plane, 31.5 along b and 37.6 at 2° from c, with a harmonic mean of 30.2.", "The mean plasma frequency is 1.57 eV for the majority spin and 1.25 eV for the minority spin, which add in squares. In these sums the two spins have 0.35 and 0.42 states per eV and atom, with root-mean-square velocities of 2.68 and 1.94 × 10⁵ m/s. With one relaxation time, the current's spin polarisation is 23%, in favour of the majority spin.", "The remaining notes are on the crystal's structure and ground state.", "The magnetic order is undecided, since the lowest states are too close to rank with confidence. DFT often gives a metal weak moments that the real one lacks, so this one's may not be real."]}, "run_times": {"this_property": ["r²SCAN single point with band energies, 9 runs (11 atoms, 320 k-points, spin-polarised): from 53 s to 1.7 min (both of those: bands at 320 k-points) on 16 vCPUs (AMD EPYC), summing to 11 min.", "BoltzTraP2, band interpolation and Boltzmann transport, 4 runs (11 atoms): from 4 s (15 bands, 80 irreducible k-points) to 15 s (16 bands, 1,504 irreducible k-points) on 4 vCPUs (AMD EPYC), summing to 30 s.", "Together these used 3.1 vCPU-hours."]}}